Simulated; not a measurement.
{"formula": "Sn2SCl2", "space_group": "P2_1/m", "property": "orbital make-up of the electronic states", "method": {"name": "r²SCAN+rVV10, with Löwdin's projections of the states", "program": "our DFT code", "known_error": "In our tests on 61 crystals, our DFT code and VASP agreed within 0.05 eV on a centre and 1 point on a share nine times in ten, but another choice of orbitals often changes a share by 10 to 60% of itself, and typically moves a centre by 0.1 eV, or by 0.3 for an early metal's d and 0.7 for a metal's p."}, "notes": ["Our DFT code projects the states on free atoms' orbitals, made orthogonal by Löwdin's method, and our own script averages over energy, so counts and shares are approximate.", "A shell's centre is the mean energy of the middle 80% of its filled states, over all its element's atoms, and its marks are the means around their 10% and 90% points. Its count includes its share of the bonds, so a formally empty shell has one too.", "Energies are from the valence-band top, and states are counted down to −17 eV. A shell may have gaps between its marks, so its centre is a mean and needn't be a level. Weight in a distant band can pull a mark far out, and the centre too.", "The shares of the highest filled and the lowest empty state are means over any states that are degenerate with them. Those within 0.3 eV can differ, since a flatter band nearby can outweigh that state.", "The rest of the states lies in shells that aren't named, such as most elements' outer s, or in no orbital, as between the atoms.", "These states are calculated without spin–orbit coupling, which would split Sn 5p.", "The remaining notes are on the crystal's structure and ground state.", "The gap in r²SCAN+rVV10 is typically 20 to 30% too narrow, by our tests."], "caution": "The crystal's structure or ground state is in some doubt; see the notes after the results.", "values": {"filled_shells": {"Sn 5s": {"electrons_per_atom": 1.8, "centre_eV": -5.49, "lower_mark_eV": -9.1, "upper_mark_eV": -1.1}, "Sn 5p": {"electrons_per_atom": 1.6, "centre_eV": null, "lower_mark_eV": null, "upper_mark_eV": -1.0}, "S 3p": {"electrons_per_atom": 4.6, "centre_eV": -2.45, "lower_mark_eV": -5.7, "upper_mark_eV": -0.7}, "Cl 3p": {"electrons_per_atom": 5.4, "centre_eV": -3.68, "lower_mark_eV": -6.0, "upper_mark_eV": -2.0}}, "shares_within_0.3_eV_of_the_valence_band_top_percent": {"S 3p": 50, "Sn 5p": 23, "Sn 5s": 20, "Cl 3p": 5, "the rest": 2}, "shares_within_0.3_eV_of_the_conduction_band_bottom_percent": {"Sn 5p": 69, "S 3p": 10, "Sn 5s": 4, "Cl 3p": 4, "the rest": 12}, "shares_of_the_highest_filled_state_percent": {"S 3p": 51, "Sn 5p": 21, "Sn 5s": 20, "Cl 3p": 6, "the rest": 2}, "shares_of_the_lowest_empty_state_percent": {"Sn 5p": 73, "S 3p": 9, "Cl 3p": 3, "Sn 5s": 2, "the rest": 13}}, "structure": {"cell": {"a": 5.203, "b": 3.923, "c": 14.764, "beta": 113.92}, "sites": [["Sn", "2e", 0.2293, 0.25, 0.1127], ["Sn", "2e", 0.2062, 0.25, 0.6448], ["S", "2e", 0.1349, 0.25, 0.9247], ["Cl", "2e", 0.7365, 0.25, 0.4876], ["Cl", "2e", 1.0708, 0.25, 0.3046]], "relaxed_in": "r²SCAN+rVV10", "starting_structure": "a calculated one from the Alexandria database"}, "ground_state": {"method": "r²SCAN+rVV10", "program": "our DFT code", "energy_above_hull_meV_per_atom": 80, "magnetic_order": "none"}, "notes_on_the_results": {"notes": ["Part of Sn 5p lies far down, among the s bands, which pull its lower mark down to −14.1 eV, and can pull its centre too, which comes out at −4.33 eV, so neither is given as a value.", "The remaining notes are on the crystal's structure and ground state.", "The crystal's relaxation moved far from the starting structure."]}, "run_times": {"this_property": ["Our DFT code, r²SCAN+rVV10 single point with density of states (10 atoms, 105 k-points, 770-point k-mesh for the density of states): 53 s on 16 vCPUs (Intel Xeon)."]}}